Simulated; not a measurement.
{"formula": "CaY2Ru", "space_group": "P4/mmm", "property": "plasma frequency and Fermi velocity", "method": {"name": "r²SCAN", "program": "The DFT code and BoltzTraP2 26.3.1", "known_error": "In our tests on 28 metals, its plasma frequencies missed the measured ones by 13% in the median and were mostly too high, most of all in the magnets Fe and FeSn, at 1.7 and 2.6 times the measured."}, "notes": ["BoltzTraP2 interpolated the bands from 1125 irreducible k-points. The sums over the Fermi surface are at 300 K, without spin–orbit coupling. The plasma frequency is Drude's, unscreened. All electrons are taken to have one mean free path λ, which isn't calculated. Correlations that make electrons heavier are left out.", "These are the figures of the magnetic order that is given, and can change much with that order."], "caution": "Some of these results are doubtful; see the notes after them.", "values": {"plasma_frequency_eV": 1.12, "rms_fermi_velocity_1e5_m_per_s": 2.15, "resistivity_times_mean_free_path_1e-16_ohm_m2": 95.8, "lowest_plasma_frequency_eV": 0.92, "highest_plasma_frequency_eV": 1.44, "resistivity_times_mean_free_path_along_best_axis_1e-16_ohm_m2": 68.6, "resistivity_times_mean_free_path_along_worst_axis_1e-16_ohm_m2": 120}, "structure": {"cell": {"a": 3.451, "c": 9.575}, "sites": [["Ca", "1a", 0, 0, 0], ["Y", "2h", 0.5, 0.5, 0.3298], ["Ru", "1b", 0, 0, 0.5]], "relaxed_in": "r²SCAN", "starting_structure": "a calculated one from the Alexandria database"}, "ground_state": {"method": "r²SCAN", "program": "dft", "energy_above_hull_meV_per_atom": null, "magnetic_order": "antiferromagnetic"}, "notes_on_the_results": {"notes": ["The plasma frequency is 0.92 eV in the ab plane and 1.44 along c, with a root mean square of 1.12. On their own k-mesh, these sums have 0.30 states per eV and atom at the Fermi level.", "The resistivity times λ is 120 × 10⁻¹⁶ Ω m² in the ab plane and 68.6 along c, with a harmonic mean of 95.8.", "In this method it has few carriers, whose number rests on a slight overlap of the bands, so these figures are only rough.", "The remaining notes are on the crystal's structure and ground state.", "The spin density's absolute value adds up to 1.05 μB per formula unit, and the moments within atomic spheres, without their signs, to 0.05. Before it's relaxed, this state lies 4.2 meV per atom below the one without spin, and 3.8 on a finer k-mesh. DFT often gives a metal weak moments that the real one lacks, so this one's may not be real.", "The energy above the hull has no value, since the competing phases weren't searched for spins that no one atom holds, which could lower them too. The crystal's state without spin lies at least 32 meV per atom above the hull, by our list of measured and predicted phases in the same method, and perhaps much more."]}, "run_times": {"this_property": ["r²SCAN single point with band energies, 7 runs (4 atoms, 1,960 k-points, spin-polarised): from 89 s (bands at 84 k-points) to 7.7 min (bands at 1,125 k-points) on 4 vCPUs (Intel Xeon), summing to 25 min.", "BoltzTraP2, band interpolation and Boltzmann transport, 4 runs (4 atoms, 8 bands): from 7 s (84 irreducible k-points) to 20 s (1,125 irreducible k-points) on 4 vCPUs, summing to 45 s.", "Together these used 1.7 vCPU-hours."]}}